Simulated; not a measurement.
{"formula": "Sr2SiO4", "space_group": "P2_1/c", "property": "quasiparticle band gap", "method": {"name": "G₀W₀ from r²SCAN, without phonons or spin–orbit coupling, but for the values that name the coupling", "program": "dft", "known_error": "In our tests on 11 crystals to which it gave over 7 eV, G₀W₀ from r²SCAN missed the measured band gap by 0.45 eV on average and by up to 0.9, and was too wide in all five oxides and too narrow in three of four fluorides."}, "notes": ["Those differ slightly, which adds to the error of any difference between the runs, and can by itself fail a check.", "For the gap with spin–orbit coupling, each band edge is moved as the coupling moves it in r²SCAN.", "Excitons absorb light below this gap: by some tens of meV in a covalent semiconductor, by up to several tenths of an eV in an oxide, and by 1 to 4 eV where molecular ions or separate groups, such as NO₂⁻ or VO₄³⁻, hold them.", "The DFT code gives the quasiparticle levels, and our own scripts extrapolate them in plane waves and k-points and interpolate them onto a denser mesh of k-points.", "Coordinates of k are in the reciprocal axes of the conventional cell."], "caution": "Some of these results are doubtful; see the notes after them.", "structure": {"cell": {"a": 5.672, "b": 7.089, "c": 11.007, "beta": 117.84}, "sites": [["Sr", "4e", 0.0296, 0.0004, 0.3026], ["Sr", "4e", 0.3135, 0.1579, 0.0767], ["Si", "4e", 0.3394, 0.7212, 0.0812], ["O", "4e", 0.155, 0.6773, 0.6411], ["O", "4e", 0.2428, 0.6817, 0.4291], ["O", "4e", 0.2908, 0.0042, 0.5699], ["O", "4e", 0.3459, 0.2307, 0.8222]], "relaxed_in": "r²SCAN", "starting_structure": "a calculated one from the Materials Project"}, "values": {"band_gap_eV": 7.5, "gap_type": "indirect, but nearly direct", "valence_top_at": "zone-boundary point k = (0.5, 0, 0)", "conduction_bottom_at": "Γ", "least_direct_gap_eV": 7.53, "least_direct_gap_at": "Γ", "numerical_error_eV": 0.09, "quasiparticle_weight_at_valence_top": 0.79, "quasiparticle_weight_at_conduction_bottom": 0.86, "gap_between_the_same_states_in_r²SCAN_eV": 5.4, "gap_between_the_same_states_with_bare_exchange_eV": 14.8, "band_gap_with_spin_orbit_eV": 7.5, "least_direct_gap_with_spin_orbit_eV": 7.53}, "ground_state": {"method": "r²SCAN", "program": "dft", "energy_above_hull_meV_per_atom": 0, "band_gap_eV": 5.4, "magnetic_order": "none"}, "notes_on_the_results": {"notes": ["Other k-points, in another valley or along a flat band, lie so near an edge in energy that whether the gap is direct is too close to tell. Taken at face value, the valence band is 0.03 eV lower at Γ than at the zone-boundary point k = (0.5, 0, 0).", "On 16 k-points, with the screening and the empty bands cut off at 100 eV, G₀W₀'s gap is an unconverged 6.91 eV. Extrapolating the mesh, from 8 and 16 points, changes that by −0.01 eV. Extrapolating the basis, by runs with harder PAW files and cutoffs of up to 260 eV on a coarser mesh, and by a remainder that is fitted to higher cutoffs in small cells, changes it by +0.60 eV. The numerical error is about ±0.09 eV, mostly from the basis.", "Spin–orbit coupling changes r²SCAN's gap by under 0.02 eV."]}, "run_times": {"this_property": ["G₀W₀@r²SCAN quasiparticle energies with their ground state, 2 runs (28 atoms, 985 bands, 100 eV screening cutoff): 22 s (8 k-points) and 37 s (16 k-points) on 16 vCPUs (AMD EPYC).", "G₀W₀@r²SCAN quasiparticle energies with their ground state (28 atoms, 2 k-points, 985 bands, 100 eV screening cutoff): 23 s on 4 vCPUs (AMD EPYC).", "G₀W₀@r²SCAN quasiparticle energies with their ground state (28 atoms, 2 k-points, 1,052 bands, 105 eV screening cutoff): 9.0 min on 4 vCPUs (AMD EPYC).", "G₀W₀@r²SCAN quasiparticle energies with their ground state (28 atoms, 2 k-points, 1,980 bands, 165 eV screening cutoff): 4.0 min on 16 vCPUs (AMD EPYC).", "G₀W₀@r²SCAN quasiparticle energies with their ground state (28 atoms, 2 k-points, 3,822 bands, 260 eV screening cutoff): 11 min on 60 vCPUs (Intel Xeon).", "r²SCAN single point with band energies (28 atoms, 24 k-points, bands at 4 k-points): 13 s on 4 vCPUs (AMD EPYC).", "r²SCAN+SOC single point with band energies (28 atoms, 24 k-points, with a search for the band edges over many further k-points): 24 s on 16 vCPUs (AMD EPYC).", "Together these used 13 vCPU-hours."]}}